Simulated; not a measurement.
{"formula": "FeNiPd", "space_group": "C2/m", "property": "magnetic ground state among collinear orders", "method": {"name": "r²SCAN", "program": "dft", "known_error": "On metals of V to Ni other than oxides and halides in our tests, it told rightly whether a magnet has a net moment or is an antiferromagnet in 82 of 96, made strong magnets' net moments 14% too large on average, and gave moments to 13 of 22 that have no magnetic order. Its competing phases and elements may have used any of our builds. Put on one zero, their energies agreed within 0.13 meV per atom in nine of ten, but about one magnetic run in fifty ended in another state."}, "notes": ["The moments are spins alone, and a site's is that within a sphere whose radius is about 0.4 of its atom's shortest bond.", "Moments that are too large can reverse the polarisation's sign, as they do in iron.", "r²SCAN puts the magnetic metals Cr, Fe and Co too low in energy beside many of their compounds, so one that has been made can seem unstable, most of all where that element is among its competing phases.", "In our tests r²SCAN made most magnetic metals' net moments too large, a few by over half. A weak moment can be several times too large, and even a large one may not be real."], "caution": "Some of these results are doubtful; see the notes after them.", "values": {"magnetic_order": "ferromagnetic", "kind_of_order_is_decided_in_this_method": true, "net_moment_μB_per_formula_unit": 4.07, "magnetisation_T": 1.25, "site_moments_μB": {"Fe": 3.21, "Ni": 0.81, "Pd": 0.26}, "spin_polarisation_at_fermi_level_percent": -56, "list_of_orders": [{"order": "parallel spins", "energy_meV_per_magnetic_atom": 0}, {"order": "spins opposed in none of the Fe–Fe pairs at 2.52 Å, all at 2.81 Å, none at 3.55 Å and none at 4.49 Å", "energy_meV_per_magnetic_atom": 58}, {"order": "spins opposed in none of the Fe–Fe pairs at 2.52 Å, none at 2.81 Å, none at 3.55 Å and all at 4.49 Å", "energy_meV_per_magnetic_atom": 73}, {"order": "spins opposed in none of the Fe–Fe pairs at 2.52 Å, all at 2.81 Å, none at 3.55 Å and all at 4.49 Å", "energy_meV_per_magnetic_atom": 101}, {"order": "spins opposed in all of the Fe–Fe pairs at 2.52 Å, none at 2.81 Å, none at 3.55 Å and all at 4.49 Å", "energy_meV_per_magnetic_atom": 127}]}, "structure": {"cell": {"a": 8.494, "b": 3.548, "c": 5.329, "beta": 109.28}, "sites": [["Fe", "4i", 0.0022, 0, 0.2648], ["Ni", "4i", 0.3408, 0, 0.4276], ["Pd", "4i", 0.3327, 0, 0.9034]], "relaxed_in": "r²SCAN", "starting_structure": "a calculated one from the Alexandria database"}, "ground_state": {"method": "r²SCAN", "program": "dft", "energy_above_hull_meV_per_atom": 57}, "notes_on_the_results": {"notes": ["By their coarse meshes of k-points, the list's energies can be several meV off.", "The polarisation is averaged over about 0.1 eV, and is negative since it favours the minority spin.", "This is the lowest state found from 14 collinear starts. The list's distances and energies, per Fe or Ni atom, are from rougher runs with fewer k-points, on the structure relaxed from parallel spins. With the two compared states relaxed and with the full k-points, the best other state of short period (spins opposed in none of the pairs at 2.52 Å, none at 2.81 Å, none at 3.55 Å and all at 4.49 Å) lies 67 meV per Fe or Ni atom higher. An order that turns over less often, as with two layers up and two down, or unevenly, as with one spin in four, lies closer to parallel spins, at +58 meV per Fe or Ni atom in the rougher runs, but isn't counted as the best other state. The list leaves out further states, from +143 up."]}}